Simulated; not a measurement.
{"formula": "C11H9N5O8", "space_group": "Cc", "property": "orbital make-up of the electronic states", "method": {"name": "r²SCAN+rVV10, with Löwdin's projections of the states", "program": "our DFT code", "known_error": "In our tests on 61 crystals, our DFT code and VASP agreed within 0.05 eV on a centre and 1 point on a share nine times in ten, but another choice of orbitals often changes a share by 10 to 60% of itself, and typically moves a centre by 0.1 eV, or by 0.3 for an early metal's d and 0.7 for a metal's p."}, "notes": ["Our DFT code projects the states on free atoms' orbitals, made orthogonal by Löwdin's method, and our own script averages over energy, so counts and shares are approximate.", "A shell's centre is the mean energy of the middle 80% of its filled states, over all its element's atoms, and its marks are the means around their 10% and 90% points. Its count includes its share of the bonds, so a formally empty shell has one too.", "What a shell has below the lowest energy that is counted, as in the 2s bands of N, O and F, is left out, so its count can be short.", "Energies are from the valence-band top, and states are counted down to −12 eV. A shell may have gaps between its marks, so its centre is a mean and needn't be a level. Weight in a distant band can pull a mark far out, and the centre too.", "The shares of the highest filled and the lowest empty state are means over any states that are degenerate with them. Those within 0.3 eV can differ, since a flatter band nearby can outweigh that state.", "The rest of the states lies in shells that aren't named, such as most elements' outer s, or in no orbital, as between the atoms."], "caution": "The crystal's structure or ground state is in some doubt; see the notes after the results.", "structure": {"cell": {"a": 9.894, "b": 8.835, "c": 14.152, "beta": 96.52}, "sites": [["C", "4a", 0, 0.0089, 0], ["C", "4a", 0.0009, 0.0811, 0.4194], ["C", "4a", 0.0563, 0.2231, 0.4277], ["C", "4a", 0.0575, 0.0399, 0.5892], ["C", "4a", 0.1137, 0.1827, 0.5981], ["C", "4a", 0.1145, 0.2876, 0.5181], ["C", "4a", 0.2629, 0.2455, 0.0372], ["C", "4a", 0.3054, 0.2992, 0.203], ["C", "4a", 0.328, 0.1032, 0.0538], ["C", "4a", 0.368, 0.1627, 0.2208], ["C", "4a", 0.3802, 0.0638, 0.1449], ["H", "4a", 0.0567, 0.0324, 0.151], ["H", "4a", 0.172, 0.3963, 0.9402], ["H", "4a", 0.2129, 0.4425, 0.1002], ["H", "4a", 0.2194, 0.2236, 0.8932], ["H", "4a", 0.2907, 0.3831, 0.2562], ["H", "4a", 0.3747, 0.0806, 0.4948], ["H", "4a", 0.4075, 0.1315, 0.2923], ["H", "4a", 0.4311, 0.0441, 0.6582], ["H", "4a", 0.4575, 0.4595, 0.8506], ["O", "4a", 0.0158, 0.2433, 0.265], ["O", "4a", 0.0815, 0.4447, 0.3429], ["O", "4a", 0.1597, 0.4185, 0.5248], ["O", "4a", 0.1738, 0.1324, 0.7573], ["O", "4a", 0.2177, 0.3555, 0.7062], ["O", "4a", 0.333, 0.017, 0.9759], ["O", "4a", 0.3797, 0.3093, 0.411], ["O", "4a", 0.447, 0.2582, 0.5581], ["N", "4a", 0.0512, 0.3097, 0.3402], ["N", "4a", 0.172, 0.2273, 0.6928], ["N", "4a", 0.2096, 0.2897, 0.9505], ["N", "4a", 0.2557, 0.3364, 0.113], ["N", "4a", 0.4385, 0.3452, 0.489]], "relaxed_in": "r²SCAN+rVV10", "starting_structure": "a measured one from the Crystallography Open Database"}, "values": {"filled_shells": {"C 2p": {"electrons_per_atom": 2.5, "centre_eV": -5.48, "lower_mark_eV": -9.2, "upper_mark_eV": -1.4}, "H 1s": {"electrons_per_atom": 0.5, "centre_eV": -6.89, "lower_mark_eV": -9.9, "upper_mark_eV": -4.2}, "O 2p": {"electrons_per_atom": 4.4, "centre_eV": -4.1, "lower_mark_eV": -8.8, "upper_mark_eV": -1.4}, "N 2p": {"electrons_per_atom": 2.6, "centre_eV": -7.23, "lower_mark_eV": -9.6, "upper_mark_eV": -2.3}}, "shares_within_0.3_eV_of_the_valence_band_top_percent": {"C 2p": 55, "N 2p": 28, "O 2p": 16, "the rest": 2}, "shares_within_0.3_eV_of_the_conduction_band_bottom_percent": {"O 2p": 43, "C 2p": 28, "N 2p": 26, "the rest": 3}, "shares_of_the_highest_filled_state_percent": {"C 2p": 54, "N 2p": 28, "O 2p": 16, "the rest": 1}, "shares_of_the_lowest_empty_state_percent": {"O 2p": 41, "C 2p": 32, "N 2p": 24, "the rest": 3}}, "ground_state": {"method": "r²SCAN+rVV10", "program": "our DFT code", "energy_above_hull_meV_per_atom": 467, "magnetic_order": "none"}, "notes_on_the_results": {"notes": ["The remaining notes are on the crystal's structure and ground state.", "Its volume ends 8% smaller and its cell's a ends 7% shorter than in the measured structure from which it began. The calculation leaves out thermal and zero-point expansion.", "In our tests on crystals of molecules, so narrow a gap in r²SCAN+rVV10 was typically 25 to 40% narrower than HSE06's, which may itself be too narrow."]}, "run_times": {"this_property": ["Our DFT code, r²SCAN+rVV10 single point with density of states (66 atoms, 48 k-points, 324-point k-mesh for the density of states): 5.8 min on 16 vCPUs (Intel Xeon)."]}}